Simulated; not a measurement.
{"formula": "CaAl2Se4", "space_group": "I422", "property": "effective masses", "method": {"name": "r²SCAN+rVV10 without spin–orbit coupling or phonons, as the bare bands' conductivity masses, averaged over each edge's carriers at 300 K", "program": "The DFT code and BoltzTraP2 26.3.1", "known_error": "In our tests against HSE06 with spin–orbit coupling, r²SCAN's mean masses were 8% off for the electrons of 12 semiconductors and 13% off for the holes of nine, which were mostly too light."}, "notes": ["A carrier's mass is the harmonic mean over directions.", "The distance to the next band is the least at one k-point, among the states within 0.1 eV of the edge.", "Coordinates of k are in the reciprocal axes of the conventional cell.", "The remaining notes are on the crystal's structure and ground state.", "The gap in r²SCAN+rVV10 is typically 20 to 30% too narrow, by our tests."], "caution": "Some of these results are doubtful; see the notes after them.", "values": {"electron_mass_mₑ": 0.43, "electron_masses_by_direction_mₑ": {"in the ab plane": 0.69, "along c": 0.25}, "electron_density_of_states_mass_mₑ": 0.75, "effective_density_of_conduction_states_at_300_K_per_cm3": 1.6e+19, "conduction_bottom_at": "near k = (0, 0, 0.55)", "distance_to_the_next_conduction_band_eV": 0.93, "hole_mass_mₑ": 0.86, "hole_masses_by_direction_mₑ": {"in the ab plane": 0.68, "along c": 1.8}, "hole_density_of_states_mass_mₑ": 2.0, "effective_density_of_valence_states_at_300_K_per_cm3": 7e+19, "valence_top_at": "zone-boundary point k = (1, 0, 0)", "distance_to_the_next_valence_band_eV": 0.1}, "structure": {"cell": {"a": 7.521, "c": 6.156}, "sites": [["Ca", "2a", 0, 0, 0], ["Al", "4c", 0, 0.5, 0], ["Se", "8j", 0.1723, 0.6723, 0.25]], "relaxed_in": "r²SCAN+rVV10", "starting_structure": "a calculated one from the Alexandria database"}, "ground_state": {"method": "r²SCAN+rVV10", "program": "dft", "energy_above_hull_meV_per_atom": 29, "magnetic_order": "none"}, "notes_on_the_results": {"notes": ["HSE06 puts the valence top near k = (0.28, 0.28, 0), so the holes' masses may differ from these.", "The remaining notes are on the crystal's structure and ground state.", "The crystal lies 29 meV per atom above another structure of this formula, one from OQMD in space group Fddd."]}, "run_times": {"this_property": ["r²SCAN+rVV10 single point with band energies, 2 runs (7 atoms, 45 k-points): 7 s (bands at 1 k-point) and 15 s (bands at 40 k-points) on 4 vCPUs (AMD EPYC).", "r²SCAN+rVV10 single point with band energies, 5 runs (7 atoms, 45 k-points): from 12 s (bands at 320 k-points) to 19 s (bands at 247 k-points) on 16 vCPUs (AMD EPYC), summing to 77 s.", "BoltzTraP2, band interpolation and Boltzmann transport (7 atoms, 5 bands, 693 irreducible k-points): 33 s on 4 vCPUs (AMD EPYC).", "Together these used 24 vCPU-minutes."]}}